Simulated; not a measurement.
{"formula": "CdGa2Br6", "space_group": "C2/c", "property": "electric field gradients and quadrupole couplings", "method": {"name": "r²SCAN+rVV10", "program": "dft", "known_error": "In our tests on 74 crystals, 83 quadrupole couplings of various elements lay typically 10% from the measured ones, and within 25% four times in five, though small ones can be far off."}, "notes": ["The gradients are for atoms at rest. Vzz is the tensor's principal value of largest size. A coupling is the size of eQVzz/h, for the isotope's tabulated quadrupole moment Q (Stone, IAEA, INDC(NDS)-0833, 2021). A site's number counts its element's sites in the structure's order.", "The remaining notes are on the crystal's structure and ground state.", "The gap of a halide in r²SCAN+rVV10 is typically 25 to 35% too narrow, by our tests."], "caution": "The crystal's structure or ground state is in some doubt; see the notes after the results.", "values": {"sites": {"Cd": {"Vzz_1e21_V_per_m2": -10.4, "asymmetry": 0.32}, "Ga": {"Vzz_1e21_V_per_m2": -10.5, "asymmetry": 0.52, "isotope": "69Ga", "quadrupole_coupling_size_MHz": 43.4, "highest_NQR_line_MHz": 22.7}, "Br1": {"Vzz_1e21_V_per_m2": -21.8, "asymmetry": 0.45, "Vzz_axis": "at 87° to its shortest bond (to Cd)", "isotope": "79Br", "quadrupole_coupling_size_MHz": 163, "highest_NQR_line_MHz": 84.1}, "Br2": {"Vzz_1e21_V_per_m2": -34.7, "asymmetry": 0.48, "Vzz_axis": "at 88° to its shortest bond (to Ga)", "isotope": "79Br", "quadrupole_coupling_size_MHz": 259, "highest_NQR_line_MHz": 134}, "Br3": {"Vzz_1e21_V_per_m2": 37.1, "asymmetry": 0.2, "Vzz_axis": "towards a neighbouring Ga", "isotope": "79Br", "quadrupole_coupling_size_MHz": 277, "highest_NQR_line_MHz": 140}}}, "structure": {"cell": {"a": 14.5, "b": 11.536, "c": 6.704, "beta": 102.04}, "sites": [["Cd", "4e", 0, 0.06, 0.25], ["Ga", "8f", 0.084, 0.4254, 0.2608], ["Br", "8f", 0.1124, 0.0941, 0.6056], ["Br", "8f", 0.1676, 0.4199, 0.6212], ["Br", "8f", 0.1277, 0.2587, 0.1095]], "relaxed_in": "r²SCAN+rVV10", "starting_structure": "a calculated one from the Alexandria database"}, "ground_state": {"method": "r²SCAN+rVV10", "program": "dft", "energy_above_hull_meV_per_atom": 38, "magnetic_order": "none"}, "notes_on_the_results": {"notes": ["By Löwdin's projections, Br1's p orbital along the axis of Vzz holds 1.97 electrons, and the two across it 1.82 each on average; Br2's p orbital along the axis of Vzz holds 1.91 electrons, and the two across it 1.61 each on average; Br3's p orbital along the axis of Vzz holds 1.54 electrons, and the two across it 1.89 each on average. These counts move charge from anions to cations, so they compare only between sites with like neighbours, and to about 0.03 electron. In our tests such counts followed large changes of a gradient, but not always those of about 10%.", "The remaining notes are on the crystal's structure and ground state.", "The crystal's relaxation moved far from the starting structure."]}, "run_times": {"this_property": ["r²SCAN+rVV10 single point with electric field gradients (18 atoms, 75 k-points): 21 s on 16 vCPUs (Intel Xeon).", "r²SCAN+rVV10 single point (18 atoms, 75 k-points): 33 s on 16 vCPUs (Intel Xeon).", "Together these used 14 vCPU-minutes."]}}